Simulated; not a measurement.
{"formula": "Pb4Zr3TiO12", "space_group": "Pm", "property": "Seebeck coefficient against doping and temperature", "of": {"carriers": "holes"}, "method": {"name": "Boltzmann equation at a constant relaxation time, on HSE06's bands with spin–orbit coupling, as our own script fitted them to its levels and r²SCAN's", "program": "The DFT code and BoltzTraP2 26.3.1"}, "notes": ["BoltzTraP2 interpolated the bands from 481 k-points that symmetry leaves distinct, and misses further points near the edges by about 4 meV.", "Each mass is that of one parabolic band with as many holes and the same conductivity or Seebeck coefficient.", "The values without an axis are for grains of all orientations side by side. In so low a symmetry the axes are the conductivity's principal ones, which are found anew at each doping and temperature.", "While one sign of carrier conducts, the coefficient depends on how the relaxation time changes with energy, and not on its length. The second set of values has scattering in proportion to the density of states, which in doped crystals missed measurements by more, nearly always falling short, and sometimes had the wrong sign.", "The highest power factor is sought among the dopings of 10¹⁷ to 10²¹ per cm³ that give the coefficient the carriers' own sign, and leave the Fermi level within 0.5 eV of the gap.", "Doping only moves the Fermi level in the static crystal's bands, which is crude at 10²¹ per cm³. Phonon drag and polarons are left out, and whether the crystal can be so doped or so heated isn't calculated.", "The remaining notes are on the crystal's structure and ground state.", "In a wide-gap oxide of Ti, V, Nb, Ta, Mo or W, the gap in r²SCAN is typically 0 to 15% below the measured edge of absorption, by our tests.", "With spin–orbit coupling a gap in r²SCAN is usually too narrow, so it needn't be nearer the real one than the gap without."], "caution": "Some of these results are doubtful; see the notes after them.", "structure": {"cell": {"a": 4.212, "b": 11.591, "c": 5.823, "beta": 91.01}, "sites": [["Pb", "1a", 0, 0, 0], ["Pb", "1b", -0.0028, 0.5, -0.0048], ["Pb", "2c", 0.9923, 0.2619, 0.4875], ["Zr", "1a", 0.5539, 0, 0.4537], ["Zr", "2c", 0.552, 0.2543, 0.9497], ["Ti", "1b", 0.532, 0.5, 0.451], ["O", "1a", 0.0767, 0, 0.4091], ["O", "1b", 0.1089, 0.5, 0.4264], ["O", "2c", 0.0753, 0.2604, 0.916], ["O", "2c", 0.6038, 0.1205, 0.1707], ["O", "2c", 0.6057, 0.3793, 0.6688], ["O", "2c", 0.6053, 0.1352, 0.6739], ["O", "2c", 0.6121, 0.3836, 0.1927]], "relaxed_in": "r²SCAN", "starting_structure": "a calculated one from the Materials Project"}, "values": {"net_doping_per_cm3": [1e+18, 1e+19, 1e+20, 1e+21], "seebeck_coefficient_microvolt_per_K": {"300 K": [534, 337, 152, 49], "600 K": [626, 428, 236, 92], "900 K": [687, 489, 294, 129]}, "seebeck_coefficient_with_scattering_by_density_of_states_microvolt_per_K": {"300 K": [482, 287, 112, 7], "600 K": [565, 368, 176, 30], "900 K": [615, 417, 223, 58]}, "seebeck_coefficient_by_axis_microvolt_per_K": {"best conducting": {"300 K": [536, 338, 151, 35], "600 K": [618, 420, 227, 96], "900 K": [669, 470, 275, 138]}, "second": {"300 K": [534, 337, 152, 48], "600 K": [623, 426, 234, 67], "900 K": [686, 488, 294, 103]}, "third": {"300 K": [532, 336, 156, 73], "600 K": [647, 450, 262, 119], "900 K": [718, 520, 326, 148]}}, "conductivity_over_relaxation_time_1e18_per_ohm_m_s": {"300 K": [0.036, 0.36, 3.6, 30], "600 K": [0.034, 0.34, 3.4, 29], "900 K": [0.031, 0.31, 3.1, 26]}, "conductivity_over_relaxation_time_by_axis_1e18_per_ohm_m_s": {"best conducting": {"300 K": [0.045, 0.45, 4.6, 35], "600 K": [0.043, 0.43, 4.2, 32], "900 K": [0.037, 0.37, 3.6, 30]}, "second": {"300 K": [0.041, 0.41, 4.2, 33], "600 K": [0.039, 0.39, 3.9, 31], "900 K": [0.035, 0.35, 3.5, 26]}, "third": {"300 K": [0.02, 0.2, 2.0, 23], "600 K": [0.021, 0.21, 2.1, 23], "900 K": [0.022, 0.22, 2.2, 22]}}, "fermi_level_below_the_valence_band_top_eV": {"300 K": [-0.09, -0.03, 0.05, 0.24], "600 K": [-0.24, -0.12, 0.01, 0.22], "900 K": [-0.42, -0.24, -0.05, 0.19]}, "conductivity_mass_in_electron_masses": {"300 K": [0.79, 0.79, 0.78, 0.92], "600 K": [0.82, 0.82, 0.83, 0.99], "900 K": [0.9, 0.9, 0.92, 1.1]}, "seebeck_mass_in_electron_masses": {"300 K": [1.4, 1.4, 1.3, 1.7], "600 K": [1.4, 1.4, 1.4, 1.6], "900 K": [1.5, 1.5, 1.5, 1.7]}, "highest_power_factor_over_relaxation_time_1e10_W_per_m_K2_s": {"300 K": 8.5, "600 K": 25, "900 K": 44}, "doping_at_that_power_factor_per_cm3": {"300 K": 1e+20, "600 K": 6e+20, "900 K": 8e+20}, "seebeck_coefficient_at_that_power_factor_microvolt_per_K": {"300 K": 139, "600 K": 118, "900 K": 140}, "gap_of_these_bands_eV": 3.66}, "ground_state": {"method": "r²SCAN", "program": "dft", "energy_above_hull_meV_per_atom": 31, "magnetic_order": "none"}, "notes_on_the_results": {"notes": ["The bands are r²SCAN's, corrected by a fit to HSE06's own levels at 52 k-points. Near the edges the fit misses a point that is left out of it by about 17 meV, on average.", "The bands have a gap of 3.66 eV, against a gap of 3.06 eV in r²SCAN with spin–orbit coupling.", "Within 0.3 eV of their top, the valence bands have maxima at the zone-boundary point k = (0, 0, 0.5) (one valley, shared by 2 bands) and at the zone-boundary point k = (0.5, 0, 0) (one valley, 0.21 eV lower). Here k is in the reciprocal axes of the conventional cell. Near the conduction band's bottom the fit misses one of HSE06's own levels by 104 meV. Valleys with a barrier of under 15 meV between them count as one."], "on_the_method": {"known_error": "In our only tests with gaps over 1 eV in r²SCAN, on three oxides and TiCoSb, whose gaps reach 2.2 eV, it fell short of all 14 measured coefficients, typically by a third."}}, "run_times": {"this_property": ["r²SCAN+SOC single point with band energies, 11 runs (20 atoms, 40 k-points): from 39 s (bands at 10 k-points) to 1.8 min (bands at 72 k-points) on 16 vCPUs (AMD EPYC), summing to 15 min.", "Gaussian-process model of a hybrid's correction to the bands, 4 runs: 3 to 8 s each on 4 vCPUs (AMD EPYC), summing to 19 s.", "HSE06+SOC single point with band energies, 4 runs (20 atoms, 16 k-points, light settings): from 2.9 min (bands at 9 k-points) to 4.7 min (bands at 12 k-points) on 32 vCPUs (AMD EPYC), summing to 15 min.", "BoltzTraP2, band interpolation and Boltzmann transport (20 atoms, 28 bands, 481 irreducible k-points): 33 s on 4 vCPUs (AMD EPYC).", "BoltzTraP2, band interpolation and search for valleys (20 atoms, 28 bands, 481 irreducible k-points): 19 s on 4 vCPUs (AMD EPYC).", "Together these used 12 vCPU-hours."]}}